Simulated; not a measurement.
{"formula": "Nb3NiAl3Ge2", "space_group": "P-62m", "property": "orbital make-up of the electronic states", "method": {"name": "r²SCAN, with Löwdin's projections of the states", "program": "our DFT code", "known_error": "In our tests on 61 crystals, our DFT code and VASP agreed within 0.05 eV on a centre and 1 point on a share nine times in ten, but another choice of orbitals often changes a share by 10 to 60% of itself, and typically moves a centre by 0.1 eV, or by 0.3 for an early metal's d and 0.7 for a metal's p."}, "notes": ["Our DFT code projects the states on free atoms' orbitals, made orthogonal by Löwdin's method, and our own script averages over energy, so counts and shares are approximate.", "A shell's centre is the mean energy of the middle 80% of its filled states, over all its element's atoms, and its marks are the means around their 10% and 90% points. Its count includes its share of the bonds, so a formally empty shell has one too.", "Energies are from the Fermi level, and states are counted down to −12 eV, or −17 for Nb 4d, Al 3p, Ge 4s and Ge 4p. A shell may have gaps between its marks, so its centre is a mean and needn't be a level. Weight in a distant band can pull a mark far out, and the centre too.", "Densities of states are of both spins, and are converged to about 5%, except beside narrow peaks and in dips. Those at the Fermi level are averaged over about 0.1 eV, so beside a steep edge they take in its tail.", "The rest of the states lies in shells that aren't named, such as most elements' outer s, or in no orbital, as between the atoms. Most metals' empty p shells aren't projected on, so their neighbours' counts and shares take in part of that weight."], "values": {"filled_shells": {"Nb 4d": {"electrons_per_atom": 4.5, "centre_eV": -2.6, "lower_mark_eV": -6.5, "upper_mark_eV": -0.6}, "Ni 3d": {"electrons_per_atom": 8.9, "centre_eV": -2.85, "lower_mark_eV": -4.1, "upper_mark_eV": -1.3}, "Al 3p": {"electrons_per_atom": 2.2, "centre_eV": -4.46, "lower_mark_eV": -9.4, "upper_mark_eV": -1.4}, "Ge 4s": {"electrons_per_atom": 1.1, "centre_eV": -10.3, "lower_mark_eV": -11.6, "upper_mark_eV": -6.3}, "Ge 4p": {"electrons_per_atom": 2.8, "centre_eV": -4.36, "lower_mark_eV": -7.2, "upper_mark_eV": -2.2}}, "states_at_the_fermi_level_per_eV_per_atom": 0.26, "mean_states_per_eV_per_atom_in_ranges_from_the_fermi_level": {"−1.5 to 0 eV": 0.56, "−0.3 to 0 eV": 0.24, "0 to 0.3 eV": 0.42, "0 to 1.5 eV": 0.51}, "shares_at_the_fermi_level_percent": {"Nb 4d": 76, "Al 3p": 10, "Ni 3d": 7, "Ge 4p": 2, "the rest": 5}, "states_at_the_fermi_level_per_eV_per_atom_of_its_element": {"Nb 4d": 0.6, "Ni 3d": 0.17, "Al 3p": 0.077, "Ge 4s": 0.003, "Ge 4p": 0.025}}, "structure": {"cell": {"a": 6.645, "c": 3.569}, "sites": [["Nb", "3f", 0.4002, 0, 0], ["Ni", "1a", 0, 0, 0], ["Al", "3g", 0.7565, 0, 0.5], ["Ge", "2d", "1/3", "2/3", 0.5]], "relaxed_in": "r²SCAN", "starting_structure": "a calculated one from the Alexandria database"}, "ground_state": {"method": "r²SCAN", "program": "our DFT code", "energy_above_hull_meV_per_atom": 86, "magnetic_order": "none"}, "notes_on_the_results": {"notes": ["Within 1.5 eV of the Fermi level the density of states, per eV and atom and averaged over about 0.1 eV, is highest (1.14) at −1.00 eV. It stays above half of that from −1.23 to −0.58 eV. Within 1.5 eV of the Fermi level it is lowest (0.19) at +1.15 eV."]}, "run_times": {"this_property": ["Our DFT code, r²SCAN single point with density of states (9 atoms, 360 k-points, 2,592-point k-mesh for the density of states): 32 s on 16 vCPUs (Intel Xeon)."]}}